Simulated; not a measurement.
{"formula": "LiAuP2", "space_group": "Cc", "property": "refractive index and optical absorption", "method": {"name": "r²SCAN by independent particles, moved to HSE06's gap, without excitons, local fields, phonons or spin–orbit coupling", "program": "dft", "known_error": "In our tests on 54 crystals with direct gaps over 1.2 eV, it missed the refractive index measured below the gap by 3% on average, while Abbe numbers were about a quarter too high, and absorption near the edge was often only half the measured."}, "notes": ["If p, d or f levels of Au form a band edge, spin–orbit coupling mixes them, which can brighten a weak or forbidden transition, though not one that parity forbids, and can shrink the spread between polarisations.", "Coordinates of k are in the reciprocal axes of the conventional cell."], "caution": "Some of these results are doubtful; see the notes after them.", "structure": {"cell": {"a": 6.388, "b": 9.746, "c": 5.435, "beta": 122.02}, "sites": [["Li", "4a", 0, 0.197, 0], ["Au", "4a", 0.1217, 0.088, 0.59], ["P", "4a", 0.0603, 0.3985, 0.3665], ["P", "4a", 0.1844, 0.3956, 0.8274]], "relaxed_in": "r²SCAN", "starting_structure": "a calculated one from the Alexandria database"}, "values": {"refractive_index_at_long_wavelengths": 3.65, "electronic_permittivity": 13.3, "refractive_index_at_589_nm": 4.38, "refractive_index_at_589_nm_by_polarisation": {"along b": 4.23, "at 23° from c": 4.24, "at 55° from a": 4.66}, "birefringence_at_long_wavelengths": 0.354, "birefringence_at_589_nm": 0.432, "abbe_number": null, "onset_of_direct_absorption_at_1_per_μm_eV": 1.09, "onset_above_band_gap_eV": 0.44, "onset_of_direct_absorption_at_10_per_μm_eV": 1.72, "direct_absorption_at_589_nm_per_μm": 19, "efficiency_of_an_ideal_solar_cell_0.5_μm_thick_by_direct_absorption_percent": 15.2}, "ground_state": {"method": "r²SCAN", "program": "dft", "energy_above_hull_meV_per_atom": 6, "magnetic_order": "none"}, "notes_on_the_results": {"notes": ["Every transition is moved up by 0.24 eV, which makes the least direct gap 0.99 eV, as in HSE06. The band gap in HSE06 is 0.66 eV, and without phonons nothing is absorbed between the two.", "The transition across r²SCAN's least direct gap, at a point near k = (0.71, 0, −0.43), is weak: its Kane energy 2|p|²/m is 0.05 eV, as a mean over polarisations. The first transition at that point whose mean Kane energy is 1 eV or more lies 1.66 eV higher.", "Some polarisation reaches 1 per μm at 1.04 eV, and at 1.29 eV all of them do, a spread of 0.25 eV. The first polarisation lies at 59° from a and the last along a, 57° apart.", "Up to 8 eV, the mean ε₂, smoothed by 0.1 eV, has a peak of 16 at 3.2 eV.", "Light of 589 nm lies above the direct gap, so the index there is the real part of a complex one, which we haven't tested and which can change fast with the wavelength. The mean index rises by 0.1451 from 656 to 486 nm, for an Abbe number of 23.3, which doesn't count, since the crystal absorbs at or near those wavelengths.", "Sunlight (AM1.5G) offers 61.1 mA/cm² above the band gap of 0.66 eV, of which a film 500 nm thick on a mirror, with no reflection at its front, absorbs 43.9 by direct transitions. With only the radiative loss of a perfect absorber with that gap, a film's efficiency would be 15.2%. With so indirect a gap a real film also absorbs with a phonon's help, as silicon does, and could be far more efficient.", "The onsets share the error of HSE06's gap. In our tests on 27 semiconductors to which it gave under 1 eV, HSE06 missed the measured gap by 0.2 eV on average.", "The remaining notes are on the crystal's structure and ground state.", "In r²SCAN, a gap as narrow as this crystal's is often half the real one, or less."]}, "run_times": {"this_property": ["HSE06 single point with band energies (8 atoms, 105 k-points, bands at 11 k-points): 33 s on 16 vCPUs (Intel Xeon).", "r²SCAN single point with independent-particle optics (8 atoms, 252 k-points, 62 bands, k·p interpolation between the k-points): 66 s on 4 vCPUs (Intel Xeon).", "r²SCAN single point with independent-particle optics (8 atoms, 252 k-points, 1 k-point for the optics, 12 empty bands): 32 s on 4 vCPUs (Intel Xeon).", "Together these used 15 vCPU-minutes."]}}